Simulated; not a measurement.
{"formula": "LaTa2O5N", "space_group": "Pc", "property": "orbital make-up of the electronic states", "method": {"name": "r²SCAN, with Löwdin's projections of the states", "program": "our DFT code", "known_error": "In our tests on 61 crystals, our DFT code and VASP agreed within 0.05 eV on a centre and 1 point on a share nine times in ten, but another choice of orbitals often changes a share by 10 to 60% of itself, and typically moves a centre by 0.1 eV, or by 0.3 for an early metal's d and 0.7 for a metal's p."}, "notes": ["Our DFT code projects the states on free atoms' orbitals, made orthogonal by Löwdin's method, and our own script averages over energy, so counts and shares are approximate.", "A shell's centre is the mean energy of the middle 80% of its filled states, over all its element's atoms, and its marks are the means around their 10% and 90% points. Its count includes its share of the bonds, so a formally empty shell has one too.", "What a shell has below the lowest energy that is counted, as in the 2s bands of N, O and F, is left out, so its count can be short.", "Energies are from the valence-band top, and states are counted down to −12 eV. A shell may have gaps between its marks, so its centre is a mean and needn't be a level. Weight in a distant band can pull a mark far out, and the centre too.", "The shares of the highest filled and the lowest empty state are means over any states that are degenerate with them. Those within 0.3 eV can differ, since a flatter band nearby can outweigh that state.", "The rest of the states lies in shells that aren't named, such as most elements' outer s, or in no orbital, as between the atoms. Most metals' empty p shells aren't projected on, so their neighbours' counts and shares take in part of that weight.", "The d shell of La is wide enough to take in part of the neighbours' states, so its weight in the filled states can be too high.", "The f shell of La is empty in the free atom, so its count is mixed in from other states, and its weight in the filled states depends much on the projection.", "r²SCAN puts the empty f levels of La too low, so their share of the lowest empty states can be too high.", "These states are calculated without spin–orbit coupling, which would split Ta 5d.", "The remaining notes are on the crystal's structure and ground state.", "The gap in r²SCAN is typically 20 to 30% too narrow, by our tests."], "caution": "The crystal's structure or ground state is in some doubt; see the notes after the results.", "values": {"filled_shells": {"La 5d": {"electrons_per_atom": 1.1, "centre_eV": -3.51, "lower_mark_eV": -5.4, "upper_mark_eV": -1.2}, "La 4f": {"electrons_per_atom": 0.2, "centre_eV": -2.43, "lower_mark_eV": -4.6, "upper_mark_eV": -0.7}, "Ta 5d": {"electrons_per_atom": 2.4, "centre_eV": -4.11, "lower_mark_eV": -5.7, "upper_mark_eV": -1.4}, "O 2p": {"electrons_per_atom": 4.9, "centre_eV": -3.3, "lower_mark_eV": -5.4, "upper_mark_eV": -1.4}, "N 2p": {"electrons_per_atom": 4.1, "centre_eV": -1.53, "lower_mark_eV": -4.1, "upper_mark_eV": -0.3}}, "shares_within_0.3_eV_of_the_valence_band_top_percent": {"N 2p": 59, "O 2p": 23, "Ta 5d": 11, "La 5d": 3, "La 4f": 1, "the rest": 3}, "shares_within_0.3_eV_of_the_conduction_band_bottom_percent": {"Ta 5d": 83, "O 2p": 7, "La 4f": 4, "La 5d": 3, "N 2p": 1, "the rest": 2}, "shares_of_the_highest_filled_state_percent": {"N 2p": 61, "O 2p": 24, "Ta 5d": 9, "La 5d": 2, "La 4f": 2, "the rest": 2}, "shares_of_the_lowest_empty_state_percent": {"Ta 5d": 86, "O 2p": 5, "La 4f": 4, "La 5d": 2, "N 2p": 1, "the rest": 1}}, "structure": {"cell": {"a": 7.67, "b": 5.508, "c": 11.176, "beta": 90.03}, "sites": [["La", "2a", 0, 0.2054, 0], ["La", "2a", 0.488, 0.2918, 0.9261], ["Ta", "2a", 0.2442, 0.2084, 0.3212], ["Ta", "2a", 0.252, 0.2873, 0.6177], ["Ta", "2a", 0.7391, 0.2202, 0.3231], ["Ta", "2a", 0.7424, 0.2888, 0.6105], ["O", "2a", 0.1852, 0.3794, 0.1754], ["O", "2a", 0.2077, 0.4802, 0.4428], ["O", "2a", 0.2784, 0.0275, 0.4957], ["O", "2a", 0.4975, 0.3989, 0.5911], ["O", "2a", 0.6954, 0.1201, 0.7557], ["O", "2a", 0.71, 0.0271, 0.4926], ["O", "2a", 0.781, 0.4801, 0.4435], ["O", "2a", 0.8031, 0.3833, 0.176], ["O", "2a", 0.9926, 0.1049, 0.3475], ["O", "2a", 0.9917, 0.2085, 0.6102], ["N", "2a", 0.2946, 0.1234, 0.7608], ["N", "2a", 0.4962, 0.2974, 0.3213]], "relaxed_in": "r²SCAN", "starting_structure": "a calculated one from the Alexandria database"}, "ground_state": {"method": "r²SCAN", "program": "our DFT code", "energy_above_hull_meV_per_atom": 31, "magnetic_order": "none"}, "notes_on_the_results": {"notes": ["The remaining notes are on the crystal's structure and ground state.", "Another structure of this formula, one from the Materials Project in space group P2_1, lies 5 meV per atom below the crystal."]}, "run_times": {"this_property": ["Our DFT code, r²SCAN single point with density of states (36 atoms, 60 k-points, 400-point k-mesh for the density of states): 3.1 min on 16 vCPUs (AMD EPYC)."]}}